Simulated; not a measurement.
{"formula": "Be2C", "space_group": "Fm-3m", "property": "the elastic constants, and the bulk, shear and Young's moduli, in a hybrid", "method": {"name": "small strains in a hybrid, starting from the crystal as relaxed in PBE0", "program": "dft", "run_in": "PBE0", "as_run": ["The DFT code strained the relaxed crystal in PBE0. Its stresses are corrected for a coarse k-mesh by runs of r²SCAN."], "in_general": "The crystal is strained slightly along each independent direction, in the hybrid that relaxed it and its own magnetic order. Each cell's atoms are relaxed on a coarse k-mesh, and r²SCAN's change of stress on a fine one corrects for that, except in a magnetic or correlated insulator, or where a strain nearly closes r²SCAN's gap. The moduli are Hill's means at 0 K. The DFT code relaxes the crystal and each strained cell's atoms, and gives the stresses. Our own scripts combine them and fit the constants."}, "notes": ["The DFT code strained the relaxed crystal in PBE0. Its stresses are corrected for a coarse k-mesh by runs of r²SCAN."], "values": {"bulk_modulus_in_GPa": 213, "shear_modulus_in_GPa": 249, "Young's_modulus_in_GPa": 538}, "structure": {"cell": {"a": 4.306}, "sites": [["Be", "8c", 0.25, 0.25, 0.25], ["C", "4a", 0, 0, 0]], "relaxed_in": "PBE0", "starting_structure": "a measured one from the Crystallography Open Database"}, "notes_on_the_results": {"notes": ["Elastic constants in GPa (atoms relaxed under strains of about 1%): C₁₁ = 613, C₁₂ = 13.5, C₄₄ = 220.", "A polycrystal, by Hill's mean: bulk modulus 213 GPa, shear modulus 249 GPa, Young's modulus 538 GPa, Poisson's ratio 0.08.", "Held at the hybrid's lattice and not its own, and with its atoms relaxed, r²SCAN gives a bulk modulus of 215 GPa and a shear modulus of 249 GPa."]}, "run_times": {"this_calculation": ["r²SCAN relaxation in a fixed cell for the elastic constants, 3 runs (3 atoms, 10×10×10 k-mesh): from 2 s (1 step) to 5 s (3 steps) on 4 vCPUs (Intel Xeon), summing to 12 s.", "PBE0 relaxation in a fixed cell for the elastic constants, 2 runs (3 atoms, 6×6×6 k-mesh, 3 steps): 5 to 17 s each on 16 vCPUs (Intel Xeon).", "r²SCAN single point for the elastic constants, 4 runs (3 atoms): from 1 s (6×6×6 k-mesh) to 2 s (10×10×10 k-mesh) on 4 vCPUs (Intel Xeon), summing to 7 s.", "Together these used 7.1 vCPU-minutes."]}}